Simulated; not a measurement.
{"film": "amorphous SiO₂", "guest": "Ag", "method": "Plane-wave PAW DFT in our DFT code, at Γ, in fixed periodic cells with one added atom of the guest. Many starts were proposed by a learned potential, and r²SCAN found every structure here, with a cutoff of 330 eV, coarse grids and a held total spin. Energies are single points at those structures, with a free spin and the program's search for lower electronic states, in r²SCAN, r²SCAN+rVV10 and PBEsol at 570 eV, and in HSE06 and DD-PBE0 at 510 eV. (The cutoffs are smooth, and the program's warnings quote their upper ends, 10% higher.) Another method may prefer another site, spin or path than r²SCAN's. DD-PBE0 is PBE0 with 1/ε∞ of exact exchange, here 0.47. A full shell with a wide gap was tested for a magnetic state only in r²SCAN. There is no spin–orbit coupling, and no thermal or zero-point term. A cell's highest filled and lowest empty Kohn–Sham levels are given where they lie at the guest, shifted for its images, which can put them outside the gap.", "cells": "The film is modelled by 6 periodic cells, with no surface, which were chosen from 12 for a low energy, a wide gap and few dangling bonds. First the learned potential PET-MAD-S 1.6 quenched them from the melt at a median rate of about 80 K/ps, with springs to keep hot anions from pairing. r²SCAN, in an earlier build of our DFT code, then aged each by keeping whichever of over 100 local disturbances lowered it, and r²SCAN+rVV10 relaxed it to zero stress. This record uses 4 of them.", "check_against_measurements": "We found no measured energy of solution or charge level to check these against. Ten ions' bonds in silica, two silicate glasses and As₂Se₃ were a mean of 3.7% from those in X-ray absorption, and mostly too long, which missed our mark of 3%. The measured ions have compensating charges nearby, which these lack, and six are in a glass of another composition.", "known_errors": "Cells scatter by a median 0.14 eV, and in 10 trials another seed's first search moved the stablest energy by a mean of 0.15 eV (each about 6% of a typical one), and at worst by 0.65 eV. In cells four times as large, 9 energies at charge +1 moved by a mean of 0.02 eV (about 1%), 16 at +2 by 0.10 eV (2%), and 10 at higher charges by 0.25 eV (5%), and at worst by 0.53 eV. About a tenth of charged sites have a potential that is centred away from the guest, and can be further off. VASP's r²SCAN, at the same structures, differed from 21 energies of solution by a mean of 0.04 eV (1.5%). A search twice as hard found a site over 0.1 eV lower for 16 of 81 charges, and ended that much higher for 3. Real films have rarer and deeper sites, and other defects, than a few small cells do, and their density may differ.", "film_alone": {"atoms_in_a_cell": {"O": 72, "Si": 36}, "density_g_per_cm3": 2.24, "r²SCAN_permittivity_at_Γ_as_a_median_of_three_cells": {"static": 3.82, "optical": 2.14}, "gap_at_Γ_eV": {"r²SCAN": 6.39, "r²SCAN+rVV10": 6.27, "PBEsol": 5.66, "HSE06": 7.5, "DD-PBE0": 10.58}}, "definitions": "An energy of solution is that of moving one atom from its own crystal (fcc Ag, relaxed in each semilocal method on a dense mesh), or from the vacuum, to the lowest site found in a cell. Any electrons go to or from the middle of that method's gap. A real contact sets another Fermi level, and each eV higher adds the charge × 1 eV, so a negative energy needn't mean that the metal dissolves. A charge is the whole cell's, and needn't be the guest's oxidation state. Its images are corrected by Kumagai and Oba's scheme. Charges from −1 to +2 were tried. A learned potential relaxed over 100 starts in a cell, in its voids and its bonds, and at each charge r²SCAN relaxed the lowest few and some others. The guest replaces no atom, so a slow reaction with the film could end lower. A charge has values only if r²SCAN leaves no loose electron, hole or spin in the film in at least half of the cells, though the film's own bonds may take up or give a pair of electrons. A level under 0 or over the gap lies in a band. Two of the film's atoms count as bonded up to 0.33 Å over their covalent radii's sum, unless both are Si, Ge, B or P and they share two or more N, O or C neighbours. A bond is listed as broken or made only if their distance also changes by over 0.5 Å, and a metal's contacts with metals, Si or Ge aren't listed.", "stablest_charge_at_mid-gap": {"r²SCAN": "+1", "r²SCAN+rVV10": "+1", "PBEsol": "+1", "HSE06": "+1", "DD-PBE0": "+1"}, "its_mean_energy_of_solution_eV": {"from_its_crystal": {"r²SCAN": 1.68, "r²SCAN+rVV10": 1.59, "PBEsol": 2.02}, "from_the_free_atom": {"r²SCAN": -1.2, "r²SCAN+rVV10": -1.58, "PBEsol": -1.07, "HSE06": -1.04, "DD-PBE0": -1.58}}, "references'_moments_μB": {"the_free_atom": 1.0}, "mean_charge_levels_over_the_valence_edge_eV": {"r²SCAN": {"+2/+1": -0.88, "+1/0": 4.15, "0/−1": 4.99}, "r²SCAN+rVV10": {"+2/+1": -0.88, "+1/0": 4.18, "0/−1": 4.92}, "PBEsol": {"+2/+1": -0.82, "+1/0": 3.76, "0/−1": 4.21}, "HSE06": {"+2/+1": -0.83, "+1/0": 4.88, "0/−1": 6.15}, "DD-PBE0": {"+2/+1": 0.35, "+1/0": 6.99, "0/−1": 8.35}}, "methods_agree_on": {"the_stablest_charge": true, "the_sign_from_its_crystal": true, "the_sign_from_the_free_atom": true}, "by_charge": {"−1": {"mean_from_its_crystal_eV": {"r²SCAN": 4.43, "r²SCAN+rVV10": 4.43, "PBEsol": 4.34}, "mean_from_the_free_atom_eV": {"r²SCAN": 1.56, "r²SCAN+rVV10": 1.25, "PBEsol": 1.25, "HSE06": 2.49, "DD-PBE0": 3.19}, "r²SCAN_lowest_sites": {"cell 1": {"from_its_crystal_eV": 4.63, "charge_correction_in_that_eV": 0.43, "film's_bonds_changed": "none", "neighbours_Å": "Si 2.44", "guest's_Bader_charge_e": -0.12, "cell's_moment_μB": 0, "highest_filled_level": {"over_the_film's_valence_edge_eV": 4.81, "share_on_the_guest": 0.48}, "atoms_within_3.6_Å_of_the_guest_xyz": "Si 1.62 1.82 0.12; O 1.27 -2.43 1.04; O 2.84 0.67 -0.33; O 0.34 2.94 0.66; O -1.74 2.34 -0.90; O -3.05 0.00 -0.29; O -2.03 -2.36 -0.86; O 2.19 -2.19 -1.50; O 0.75 -1.10 3.17; O 0.80 1.60 3.03; Si 1.59 -3.15 -0.36; Si -3.15 1.59 -0.70"}, "cell 3": {"from_its_crystal_eV": 4.53, "charge_correction_in_that_eV": 0.43, "film's_bonds_changed": "none", "neighbours_Å": "Si 2.45", "guest's_Bader_charge_e": -0.15, "cell's_moment_μB": 0, "highest_filled_level": {"over_the_film's_valence_edge_eV": 4.67, "share_on_the_guest": 0.49}, "atoms_within_3.6_Å_of_the_guest_xyz": "Si 2.31 -0.58 0.56; O 2.79 0.46 -0.81; O 0.04 -1.83 -2.39; O 1.76 -1.51 2.00; O 1.33 2.71 -0.89; O 0.03 0.16 3.24; O -0.81 -2.15 2.29; Si 0.48 -1.38 2.92"}, "cell 4": {"from_its_crystal_eV": 3.99, "charge_correction_in_that_eV": 0.3, "film's_bonds_changed": {"broken": {"Si–O": 1}, "made": {"Si–O": 1}}, "neighbours_Å": "Si 2.34, O 2.43", "guest's_Bader_charge_e": 0.11, "cell's_moment_μB": 0, "highest_filled_level": {"over_the_film's_valence_edge_eV": 3.67, "share_on_the_guest": 0.45}}}}, "0": {"mean_from_its_crystal_eV": {"r²SCAN": 2.63, "r²SCAN+rVV10": 2.64, "PBEsol": 2.96}, "mean_from_the_free_atom_eV": {"r²SCAN": -0.24, "r²SCAN+rVV10": -0.53, "PBEsol": -0.13, "HSE06": 0.08, "DD-PBE0": 0.12}, "r²SCAN_lowest_sites": {"cell 1": {"from_its_crystal_eV": 2.64, "film's_bonds_changed": "none", "neighbours_Å": "none (the nearest is O at 3.06)", "guest's_Bader_charge_e": 0.11, "cell's_moment_μB": 1.0, "guest's_Hirshfeld_moment_μB": 0.69, "highest_filled_level": {"over_the_film's_valence_edge_eV": 4.09, "share_on_the_guest": 0.69}, "lowest_empty_level": {"over_the_film's_valence_edge_eV": 5.09, "share_on_the_guest": 0.62}, "atoms_within_3.6_Å_of_the_guest_xyz": "O 2.19 2.06 -0.57; O -2.73 -0.56 -1.41; O 2.07 1.57 1.92; O 0.18 -2.74 1.88; O -2.64 1.07 2.14"}, "cell 2": {"film's_bonds_changed": "none", "neighbours_Å": "none (the nearest is O at 3.48)", "guest's_Bader_charge_e": 0.09, "cell's_moment_μB": 1.0, "guest's_Hirshfeld_moment_μB": 0.76, "highest_filled_level": {"over_the_film's_valence_edge_eV": 3.6, "share_on_the_guest": 0.77}, "lowest_empty_level": {"over_the_film's_valence_edge_eV": 4.71, "share_on_the_guest": 0.7}, "atoms_within_3.6_Å_of_the_guest_xyz": "O 0.22 -0.92 -3.34; O 2.07 -2.25 1.70"}, "cell 3": {"from_its_crystal_eV": 2.61, "film's_bonds_changed": "none", "neighbours_Å": "none (the nearest is O at 3.21)", "guest's_Bader_charge_e": 0.11, "cell's_moment_μB": 1.0, "guest's_Hirshfeld_moment_μB": 0.71, "highest_filled_level": {"over_the_film's_valence_edge_eV": 3.89, "share_on_the_guest": 0.71}, "lowest_empty_level": {"over_the_film's_valence_edge_eV": 4.92, "share_on_the_guest": 0.64}, "atoms_within_3.6_Å_of_the_guest_xyz": "O -1.44 1.06 -2.67; O 2.32 2.05 -0.88; O 1.06 -0.46 3.22; O -2.02 -0.14 2.88; O 3.50 -0.22 -0.54; O 2.64 -1.73 1.65"}, "cell 4": {"from_its_crystal_eV": 2.65, "film's_bonds_changed": "none", "neighbours_Å": "none (the nearest is O at 3.11)", "guest's_Bader_charge_e": 0.1, "cell's_moment_μB": 1.0, "guest's_Hirshfeld_moment_μB": 0.72, "highest_filled_level": {"over_the_film's_valence_edge_eV": 3.96, "share_on_the_guest": 0.72}, "lowest_empty_level": {"over_the_film's_valence_edge_eV": 5.03, "share_on_the_guest": 0.65}, "atoms_within_3.6_Å_of_the_guest_xyz": "O -0.99 1.05 -2.76; O 1.73 2.70 -0.05; O -3.21 -0.49 0.32; O 3.45 0.55 -0.17; Si 2.94 1.89 0.65"}}}, "+1": {"mean_from_its_crystal_eV": {"r²SCAN": 1.68, "r²SCAN+rVV10": 1.59, "PBEsol": 2.02}, "mean_from_the_free_atom_eV": {"r²SCAN": -1.2, "r²SCAN+rVV10": -1.58, "PBEsol": -1.07, "HSE06": -1.04, "DD-PBE0": -1.58}, "r²SCAN_lowest_sites": {"cell 1": {"from_its_crystal_eV": 1.68, "charge_correction_in_that_eV": 0.38, "film's_bonds_changed": "none", "neighbours_Å": "O 2.37, O 2.45, O 2.49, O 2.63, O 2.70", "guest's_Bader_charge_e": 0.75, "cell's_moment_μB": 0, "highest_filled_level": {"over_the_film's_valence_edge_eV": -0.52, "share_on_the_guest": 0.65}, "lowest_empty_level": {"over_the_film's_valence_edge_eV": 4.51, "share_on_the_guest": 0.42}, "atoms_within_3.6_Å_of_the_guest_xyz": "O -1.62 -1.62 -0.62; O 0.44 1.75 -1.65; O 2.49 -0.12 0.13; O 1.18 -0.22 2.34; O -1.39 -0.28 2.29; Si 2.67 -0.41 1.72; Si -2.98 -0.75 -0.97; O -2.44 0.26 -2.11; O -3.28 -0.03 0.44; Si -0.12 -0.18 3.32; Si -0.14 3.17 -1.10; Si 1.12 1.05 -2.99; Si -0.99 -3.03 -1.15; O 2.43 0.29 -2.42; O 0.25 -3.45 -0.22; O -0.08 0.09 -3.49; O 0.59 3.44 0.31"}, "cell 2": {"charge_correction_in_that_eV": 0.38, "film's_bonds_changed": "none", "guest's_Bader_charge_e": 0.75, "cell's_moment_μB": 0, "highest_filled_level": {"over_the_film's_valence_edge_eV": -0.51, "share_on_the_guest": 0.66}, "lowest_empty_level": {"over_the_film's_valence_edge_eV": 4.49, "share_on_the_guest": 0.4}, "atoms_within_3.6_Å_of_the_guest_xyz": "O 0.51 1.84 1.43; O -2.02 -1.32 0.61; O 0.79 1.00 -2.16; O 0.51 -2.35 -1.02; O 2.71 -0.02 -0.73; O -0.97 -0.89 -2.56; Si -1.52 -1.52 2.16; O -0.07 -2.20 2.18; Si 2.42 1.06 -1.90; Si -0.73 -2.42 -2.09; O -1.52 -0.08 2.93; O 1.72 -0.08 2.85; Si -0.08 0.23 -3.33; Si 1.67 1.51 2.56; Si -0.56 3.11 1.56; O -1.22 3.36 0.11"}, "cell 3": {"from_its_crystal_eV": 1.73, "charge_correction_in_that_eV": 0.39, "film's_bonds_changed": "none", "neighbours_Å": "O 2.32, O 2.47, O 2.49, O 2.49", "guest's_Bader_charge_e": 0.77, "cell's_moment_μB": 0, "highest_filled_level": {"over_the_film's_valence_edge_eV": -0.55, "share_on_the_guest": 0.64}, "lowest_empty_level": {"over_the_film's_valence_edge_eV": 4.21, "share_on_the_guest": 0.5}, "atoms_within_3.6_Å_of_the_guest_xyz": "O -2.08 -0.92 0.47; O 1.71 0.52 1.71; O 0.56 2.39 0.46; O -0.86 0.96 -2.13; Si 1.85 2.10 1.39; O -1.18 -0.08 2.96; Si -2.41 -0.70 2.10; Si 0.45 1.71 -2.80; O 1.72 0.72 -2.77; Si -3.20 -1.33 -0.70; O 2.06 -1.94 2.19; O -2.90 -0.54 -2.04"}, "cell 4": {"from_its_crystal_eV": 1.64, "charge_correction_in_that_eV": 0.39, "film's_bonds_changed": "none", "neighbours_Å": "O 2.48, O 2.60", "guest's_Bader_charge_e": 0.79, "cell's_moment_μB": 0, "lowest_empty_level": {"over_the_film's_valence_edge_eV": 4.07, "share_on_the_guest": 0.5}}}}, "+2": {"mean_from_its_crystal_eV": {"r²SCAN": 5.75, "r²SCAN+rVV10": 5.6, "PBEsol": 5.67}, "mean_from_the_free_atom_eV": {"r²SCAN": 2.88, "r²SCAN+rVV10": 2.43, "PBEsol": 2.59, "HSE06": 3.54, "DD-PBE0": 3.36}, "r²SCAN_lowest_sites": {"cell 1": {"from_its_crystal_eV": 5.72, "charge_correction_in_that_eV": 1.3, "film's_bonds_changed": "none", "neighbours_Å": "O 2.28, O 2.31, O 2.44, O 2.61", "guest's_Bader_charge_e": 0.91, "cell's_moment_μB": 1.0, "guest's_Hirshfeld_moment_μB": 0.21}, "cell 2": {"charge_correction_in_that_eV": 1.35, "film's_bonds_changed": "none", "neighbours_Å": "O 2.35, O 2.37, O 2.54, O 2.57, O 2.58", "guest's_Bader_charge_e": 0.95, "cell's_moment_μB": 1.0, "guest's_Hirshfeld_moment_μB": 0.25, "atoms_within_3.6_Å_of_the_guest_xyz": "O 0.21 -2.05 -1.11; O 0.21 1.96 1.32; O 2.40 0.23 -0.78; O -2.26 -1.11 0.53; O 0.51 1.20 -2.23; O -0.34 -2.01 2.10; O -1.28 -0.65 -2.68; Si -1.79 -1.32 2.10; O 1.45 0.10 2.74; Si 2.13 1.30 -1.99; Si -1.04 -2.17 -2.21; Si 1.38 1.69 2.46; O -1.79 0.11 2.86; Si -0.36 0.47 -3.43; Si 1.68 -2.66 -1.60; Si 3.45 -0.89 -0.18"}, "cell 3": {"from_its_crystal_eV": 5.78, "charge_correction_in_that_eV": 1.49, "film's_bonds_changed": "none", "neighbours_Å": "O 2.14, O 2.15, O 2.31", "guest's_Bader_charge_e": 1.02, "cell's_moment_μB": 1.0, "guest's_Hirshfeld_moment_μB": 0.36, "lowest_empty_level": {"over_the_film's_valence_edge_eV": -1.58, "share_on_the_guest": 0.37}, "atoms_within_3.6_Å_of_the_guest_xyz": "O 1.19 1.76 0.24; O -1.43 -1.57 0.33; O -0.22 0.38 -2.27; O 2.24 -0.10 1.58; O -0.57 -0.75 2.80; Si -1.82 -1.38 1.98; Si 2.50 1.44 1.22; Si 0.89 3.03 -0.79; O -2.30 -1.05 -2.11; Si -2.57 -1.98 -0.86; Si 1.11 1.08 -2.99; O -0.70 3.26 -0.70; O -2.96 -0.30 1.86; Si -1.56 -0.12 -3.17; O 1.44 2.44 -2.19"}, "cell 4": {"from_its_crystal_eV": 5.79, "charge_correction_in_that_eV": 1.36, "film's_bonds_changed": "none", "neighbours_Å": "O 2.20, O 2.20, O 2.41, O 2.52", "guest's_Bader_charge_e": 0.98, "cell's_moment_μB": 1.0, "guest's_Hirshfeld_moment_μB": 0.31, "lowest_empty_level": {"over_the_film's_valence_edge_eV": -1.47, "share_on_the_guest": 0.33}, "atoms_within_3.6_Å_of_the_guest_xyz": "O -0.61 1.08 1.81; O 0.64 -1.14 -1.77; O 0.61 -2.29 0.42; O -2.30 -0.77 0.68; O -0.75 2.74 -0.12; O 0.10 1.12 -2.73; Si 1.30 -2.49 -1.07; Si -1.59 2.27 1.17; O -2.69 0.22 -1.64; Si 0.18 -0.42 -3.20; Si -3.24 0.30 -0.13; Si 0.19 1.03 3.29; O -1.98 -2.36 -1.62; O -2.97 1.73 0.57"}}}}, "doubts": ["Some of these results are doubtful; see the notes after them."], "notes_on_the_results": {"doubts": ["At charge +2 in cell 1, in PBEsol, much of the spin lies in the film, away from the guest.", "At charge +2 in cell 1, the program questions the state or energy in HSE06 (gap_may_close).", "At charge +2 in cell 1, the charge may only just stay at the guest, as it didn't in the search's first look, which can have been at another site.", "At charge +2 in cell 2, the program questions the state or energy in HSE06 (gap_may_close).", "At charge +2 in cell 2, the charge may only just stay at the guest, as it didn't in the search's first look, which can have been at another site.", "At charge +2 in cell 4, the program questions the state or energy in HSE06 (gap_may_close).", "At charge +2, the cells' sites rank quite differently in DD-PBE0 than in r²SCAN, so the mean there is probably too high, and its levels unsure."]}, "run_times": ["the guest's starting places, by geometry alone, 4 runs: 8 s each on 4 vCPUs (AMD EPYC).", "relaxations with a learned potential, and not DFT, 32 runs (109 atoms): 5 to 29 s each on one shared H100.", "relaxations at each charge, in r²SCAN at the searches' cutoff, in our DFT code, 3 runs (109 atoms): 62 to 77 s each on one H200.", "single points in r²SCAN, then r²SCAN+rVV10, then PBEsol, with the search for lower states, in our DFT code, 20 runs (108 to 109 atoms): 39 to 199 s each on 8 vCPUs (AMD EPYC).", "single points in HSE06, then DD-PBE0, with the search for lower states, in our DFT code, 20 runs (108 to 109 atoms): 13 to 51 s each on one H200.", "relaxations of the film with the guest taken out, in r²SCAN at the searches' cutoff, in our DFT code, 4 runs (108 atoms): 91 to 200 s each on 4 vCPUs (AMD EPYC).", "relaxations at each charge, in r²SCAN at the searches' cutoff, in our DFT code (109 atoms): 75 s on one H100.", "single points in r²SCAN, with the search for lower states, in our DFT code (108 atoms): 32 s on 8 vCPUs (AMD EPYC).", "the free atom in r²SCAN, in our DFT code (1 atoms): 19 s on 8 vCPUs (AMD EPYC).", "the free atom in r²SCAN+rVV10, in our DFT code (1 atoms): 20 s on 8 vCPUs (AMD EPYC).", "the free atom in PBEsol, in our DFT code (1 atoms): 10 s on 8 vCPUs (AMD EPYC).", "the free atom in HSE06, in our DFT code (1 atoms): 25 s on 8 vCPUs (AMD EPYC).", "the free atom in DD-PBE0, in our DFT code (1 atoms): 43 s on 8 vCPUs (AMD EPYC).", "the guest's own crystal, relaxed in r²SCAN, in our DFT code (1 atoms): 9 s on 8 vCPUs (AMD EPYC).", "the guest's own crystal, relaxed in r²SCAN+rVV10, in our DFT code (1 atoms): 10 s on 8 vCPUs (AMD EPYC).", "the guest's own crystal, relaxed in PBEsol, in our DFT code (1 atoms): 7 s on 8 vCPUs (AMD EPYC)."]}